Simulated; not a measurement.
{"formula": "BaRh2Al3", "space_group": "Cmcm", "property": "optical response and colour of a metal", "method": {"name": "r²SCAN", "program": "dft", "known_error": "In our tests on 21 metals, its reflectance near 633 nm missed the measured one by 4 percentage points in the median, but by 19 to 28 in copper, TiN and AuAl₂, and in an earlier test by 38 in VN."}, "notes": ["The spectrum is that of independent particles, without local fields or spin–orbit coupling. The free electrons' damping isn't calculated, but taken as 0.1 eV. The transitions between bands are smeared by 0.1 eV, and their lifetimes, which would smooth peaks and dips, are left out.", "A reflectance is a flat surface's at normal incidence, and the colour is that of its mirror reflection in daylight. They and ε are means over polarisations. The film is free-standing and has that mean ε, and the sunlight is AM1.5G. The sphere is far smaller than the wavelength, and a value for a range is a mean over photon energy.", "The lowest plasmon is taken as the first energy at which ε₁ rises through zero with an ε₂ under 2, or under 5 if that zero is sharp. The strongest peak of energy loss can lie far higher. Over 8 eV ε₁ often grazes zero, so the plasmon can be many eV wide, and another zero could have counted. Its energy hasn't been tested against measurement."], "structure": {"cell": {"a": 10.908, "b": 7.659, "c": 5.644}, "sites": [["Ba", "4c", 0, 0.1405, 0.25], ["Rh", "8e", 0.3125, 0, 0], ["Al", "4c", 0, 0.5727, 0.25], ["Al", "8g", 0.2085, 0.7753, 0.25]], "relaxed_in": "r²SCAN", "starting_structure": "a calculated one from the Alexandria database"}, "values": {"unscreened_plasma_energy_of_free_electrons_eV": 3.2, "least_unscreened_plasma_energy_over_polarisations_eV": 2.99, "polarisation_of_plasmon_and_onset": "none, as they are those of the mean ε", "lowest_plasmon_eV": 12.11, "interband_onset_eV": null, "reflectance_percent": {"450 nm": 48, "550 nm": 49, "633 nm": 56, "650 nm": 56}, "permittivity_at_633_nm": {"ε1": -5.3, "ε2": 14}, "interband_ε2": {"0.5 eV": 55, "0.75 eV": 55, "1 eV": 34, "1.25 eV": 26, "1.5 eV": 20, "2 eV": 13, "3 eV": 7.2, "5 eV": 6.3}, "plasmonic_quality_−ε1/ε2_at_633_nm": 0.38, "colour_CIELAB": {"L*": 76, "a*": 3, "b*": 3, "C*": 4}, "sunlight_absorbed_by_an_opaque_piece_percent": 43, "daylight_through_a_10_nm_film_percent": 35, "width_of_hyperbolic_range_eV": 0.0, "absorption_of_a_small_sphere_in_water_um2_per_um3": {"400 to 700 nm": 23, "700 to 1350 nm": 6.4}, "mean_interband_ε2_from_800_to_2500_nm": 37}, "ground_state": {"method": "r²SCAN", "program": "dft", "energy_above_hull_meV_per_atom": 67, "magnetic_order": "none"}, "notes_on_the_results": {"notes": ["The free electrons' plasma energy is 3.20 eV (3.3 along a, 3.0 along b and 3.3 along c). The mean ε₁ first rises through zero at 3.17 eV, but with an ε₂ of 7.2 that is too damped to count as a plasmon. The lowest zero that is sharp, or has little loss, is the plasmon at 12.11 eV.", "The mean ε₂ of the transitions between bands is already over 1 at 0.3 eV, the lowest energy that is looked at, so no onset is given. A clear window, in which it stays under 1 just above the plasmon, is looked for only where the plasmon lies under 5 eV.", "At 633 nm, by axis, ε is −2.5 + 12i along a, −14 + 16i along b and 0.53 + 14i along c. Depending on the polarisation, it reflects 50% along a, 70% along b and 47% along c, a contrast of 23 points.", "The absorption of a small sphere of it in water has no strong, clear peak between 0.5 and 5 eV, but rises to 72 μm² per μm³ by 5 eV. The sphere's plasmon needs ε₁ near −3.5 and a small ε₂.", "From 2.13 eV to 6.71 eV, ε₁ is negative for one polarisation and positive for another, and that is the widest of several such stretches. But to count as hyperbolic it has to be larger in size than ε₂ in both, and no such range is 0.05 eV wide. Within that stretch it comes nearest at 3.06 eV, where ε is −1.1 + 7.6i along a, −3.9 + 7.1i along b and 3.6 + 6.7i along c."]}, "run_times": {"this_property": ["r²SCAN single point with independent-particle optics (12 atoms, 240 k-points, 60-point k-mesh for the optics, 152 bands, k·p interpolation between the k-points): 1.8 min on 4 vCPUs (AMD EPYC)."]}}